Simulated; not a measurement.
{"formula": "BaCaLa2Ru", "space_group": "P4/mmm", "property": "Bader charges", "method": {"name": "r²SCAN, with Bader's analysis of the density", "program": "our DFT code", "known_error": "In our tests on over 100 crystals, our DFT code's and VASP's mean charges of an element differed by 0.01 e in the median, and by about 0.3 e at most, in perchlorates, where our DFT code's match a calculation with all the electrons."}, "notes": ["A Bader charge is not an oxidation state: in a salt it's usually smaller, and in an alloy it also counts how the atoms share the space.", "Our own script averages the atoms' charges, and gives any maximum of the density on a bond between two like atoms of a non-metal or metalloid to those atoms.", "Electrons between the atoms, as in an electride, count as an atom's unless the density has a maximum there."], "values": {"mean_charges_e": {"Ba": 0.47, "Ca": 1.14, "La": 0.47, "Ru": -2.44}, "mean_basin_volumes_Å3": {"Ba": 43.1, "Ca": 20.1, "La": 38.4, "Ru": 44.2}, "electrons_outside_the_atoms_per_formula_unit": 0.13}, "structure": {"cell": {"a": 5.51, "c": 6.152}, "sites": [["Ba", "1a", 0, 0, 0], ["Ca", "1c", 0.5, 0.5, 0], ["La", "2e", 0, 0.5, 0.5], ["Ru", "1d", 0.5, 0.5, 0.5]], "relaxed_in": "r²SCAN", "starting_structure": "a calculated one from the Alexandria database"}, "ground_state": {"method": "r²SCAN", "program": "our DFT code", "energy_above_hull_meV_per_atom": 60, "magnetic_order": "none"}, "notes_on_the_results": {"notes": ["The density has maxima away from the nuclei, whose 0.13 electrons per formula unit belong to no atom."]}, "run_times": {"this_property": ["Our DFT code, r²SCAN single point with Bader charges (5 atoms, 490 k-points): 14 s on 4 vCPUs (AMD EPYC)."]}}